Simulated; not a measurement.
{"conductor": "CuAl2 (θ phase)", "boundary": "(112)[1-10] symmetric tilt boundary", "disorientation_deg": 59, "guest": "Sn in place of Cu", "series": ["The resistance that guests add to the (112)[1-10] symmetric tilt boundary of CuAl2 (θ phase)", "The resistance that Sn adds to conductors' grain boundaries"], "method": "Landauer transmission at zero bias between two semi-infinite perfect crystals, from plane-wave PAW DFT in our DFT code, in r²SCAN, PBEsol and LAK (the meta-GGA of Lebeda, Aschebrock and Kümmel), all on one structure. The junction's potential comes from a slab of 275 atoms, with about 15 Å or more of each crystal, k-points that span 38 Å or more, a Gaussian smearing of 0.1 eV and no search for lower electronic states. Each crystal's potential comes from a bulk run of its own. The plane waves fade out smoothly around 450 eV in r²SCAN, 360 eV in PBEsol and 570 eV in LAK. The conductance per area, G, is averaged over the electrons' energies at 300 K, with the atoms at rest, and is summed over 475 inequivalent k-points in r²SCAN, which the program refined. With G₁ and G₂ the perfect crystals' ballistic conductances, the specific resistance is 1/G − (1/G₁ + 1/G₂)/2, a formula that takes the arriving electrons' directions to be randomised. 1 fΩ m² is 10⁻¹⁵ Ω m². Those sizes and methods are of the cell with 1.21 guests per nm². The clean boundary has the same cutoffs, in its own repeat.", "structure_found_by": "The clean boundary is flat, ordered and at 0 K. 14,672 trials on interatomic potentials, ranked by the learned potential PET-MAD, proposed its forms, at the crystal's own composition. r²SCAN relaxed the best in a periodic bicrystal, whose boundaries are about 12 Å apart, and this is the lowest that ended soundly, or the simplest that ties with it. It was then set between two perfect crystals at r²SCAN's lattice, which were held at the offset of that bicrystal's grains, and r²SCAN relaxed the 18 Å between them again, in a slab with about 7 Å or more of each. At 1.21 guests per nm², a learned potential proposed the guest's sites, r²SCAN relaxed 8 of them, and the lowest sound one was taken. Every cell was relaxed as a bicrystal with guests at one of its two boundaries, whose grains could part and slide, and then between perfect crystals as the clean one was. The guests are an ordered array, and not a random one. The dilute guest had no moment over 0.1 μB, so no cell has spin.", "tests": "On 15 ordered grain boundaries in 11 conductors, 25 Å of each crystal in the slab changed the resistance by at most 0.5%. Relaxing a region about 10 Å thicker around each of those boundaries changed its resistance by at most 2%. As a second code, SIESTA with TBtrans repeated 200 of our smaller ordered boundaries in PBEsol, on the same structures and by the same formula. Of those, 95 had a guest, and 183 were drawn at random. It gave no result on 2 more. Our DFT code's whole resistance differed from SIESTA's by a median 1.3%, and by at most 20%. In seven null tests, in which the guest was the host's own atom in a shaken supercell, the resistance came within 1.5% of the clean boundary's, and our margin for a real change is twice that. Without the refined run, what the guests add in the main method moved by a median 0.2% of the clean boundary's resistance, and by at most 3%, in 51 cells of 19 cases. A null test at copper's coherent twin was then 3.6% off, so without that run the margin is 7% at a boundary that reflects under a tenth.", "lab_check": "We found no usable measurement of what a known amount of an impurity adds to a boundary's resistance. On elemental metals' clean boundaries this method missed its lab check, as in earlier studies, since real polycrystals resisted up to several times as much.", "doubts": ["Some of these results are doubtful; see the notes after them."], "the_dilute_site": {"about": "In r²SCAN, PBEsol and RPBE, on r²SCAN's structures, scaled to each method's lattice, at a fixed length and at 0 K. A negative energy favours the boundary over the guest's lowest such site in the bulk. In 20 tests, twice the area moved such an energy by about 0.04 eV on average (3 to 6% of the mean size), and by 0.2 eV at most. The lab check above isn't of these energies.", "sort": "in place of Cu", "distance_from_the_boundary's_plane_A": 0.01, "segregation_energy_eV": {"r²SCAN": -0.45, "PBEsol": -0.36, "RPBE": -0.35}}, "by_coverage": [{"guests_per_nm2": 1.21, "guests'_spacing_along_their_rows_and_between_those_A": [9.8, 8.5], "doubts": ["Some of these results are doubtful; see the notes after them."], "results": {"r²SCAN": {"specific_resistance_fOhm_m2": 0.652, "conductance_per_fOhm_m2": 0.6034, "perfect_crystal's_ballistic_conductance_per_fOhm_m2": 0.995, "percent_of_channels_reflected": 39.3, "program's_estimate_of_the_k_sum's_error_in_the_conductance_percent": 0.8}, "PBEsol": {"specific_resistance_fOhm_m2": 0.573, "conductance_per_fOhm_m2": 0.6467, "perfect_crystal's_ballistic_conductance_per_fOhm_m2": 1.03, "percent_of_channels_reflected": 37.1, "program's_estimate_of_the_k_sum's_error_in_the_conductance_percent": 0.8}, "LAK": {"specific_resistance_fOhm_m2": 0.678, "conductance_per_fOhm_m2": 0.5866, "perfect_crystal's_ballistic_conductance_per_fOhm_m2": 0.974, "percent_of_channels_reflected": 39.8, "program's_estimate_of_the_k_sum's_error_in_the_conductance_percent": 0.8}}, "clean_boundary's_specific_resistance_fOhm_m2": {"r²SCAN": 0.588, "PBEsol": 0.516, "LAK": 0.612}, "added_resistance_fOhm_m2": {"r²SCAN": 0.064, "PBEsol": 0.057, "LAK": 0.066}, "added_as_percent_of_the_clean": {"r²SCAN": 11, "PBEsol": 11, "LAK": 11}, "agreement": "All 3 methods with a value have it raise the resistance, by 11%.", "in_r²SCAN": {"guest's_neighbours_within_1.25_times_its_shortest_bonds_A": {"Cu": [2.59, 2.7], "Al": [2.7, 2.73, 2.85, 2.87, 2.9, 2.93, 3.05, 3.12]}, "widening_over_the_clean_boundary_A": 0.18, "grains'_slide_from_the_start_A": 0.09, "largest_change_in_a_distance_under_3.5_A_from_the_start_A": 0.13, "guest's_Bader_charge_e": "left out, as the program doubted its basins"}, "notes_on_the_results": {"doubts": ["In r²SCAN and PBEsol and LAK this cell or the clean one lacks the second, refined self-consistent run, so their difference is less sure."]}}], "the_boundary": {"about": "In r²SCAN, for the clean boundary in the periodic bicrystal. A bond joins unlike atoms within 3.2 Å. An atom is disturbed if its neighbours lie, as a root mean square, over a tenth of the shortest bond from their places in either grain. So small an energy is sensitive to the k-points. ", "lattice_constants_A": [6.001, 6.001, 4.8], "energy_J_m2": 0.232, "excess_volume_A3_per_A2": 0.06, "repeat's_area_A2": 82.8, "the_boundary's_plane_is": "no mirror or glide plane", "disturbed_atoms_per_nm2": 41.1, "net_bonds_missing_per_nm2": -7.3, "shortest_distances_A": {"bicrystal": {"Al–Al": 2.61, "Al–Cu": 2.39, "Cu–Cu": 2.39}, "bulk": {"Al–Al": 2.7, "Al–Cu": 2.56, "Cu–Cu": 2.4}}}, "structure_at_1.21_guests_per_nm2": {"guest's_place_among_the_atoms_between_counted_from_0": 50, "repeat_in_the_plane_A": [[8.4873, 4.8752, 0.0], [0.0, 9.7504, 0.0]], "lower_crystal": {"fills_the_heights_below_A": 3.46, "vectors_A": [[0.0, 4.8752, 0.0], [-8.4873, 0.0, 0.0], [4.2436, -1.1814, 2.089]], "atoms_A": [["Cu", 3.222, 4.836, 5.882], ["Cu", 3.222, 3.655, 7.971], ["Al", 1.1, 8.45, 6.547], ["Al", 5.343, 4.916, 7.306], ["Al", 3.992, 7.274, 5.882], ["Al", 2.451, 6.092, 7.971]]}, "atoms_between_A": [["Cu", 3.222, 10.897, 3.791], ["Al", 2.451, 3.581, 3.789], ["Cu", 3.219, 6.018, 3.798], ["Al", 2.458, 8.458, 3.787], ["Cu", 7.464, 10.896, 3.784], ["Al", 8.237, 13.333, 3.773], ["Cu", 7.471, 6.029, 3.772], ["Al", 8.235, 8.462, 3.78], ["Al", 5.338, 4.763, 4.423], ["Al", 5.343, 9.64, 4.455], ["Al", 1.097, 6.1, 5.208], ["Al", 1.104, 1.244, 5.212], ["Cu", 7.458, 9.726, 5.877], ["Al", 6.68, 12.17, 5.858], ["Cu", 7.458, 4.852, 5.844], ["Al", 6.693, 7.293, 5.857], ["Cu", 3.206, 4.833, 5.903], ["Al", 3.983, 7.284, 5.886], ["Cu", 3.233, 9.726, 5.889], ["Al", 3.983, 2.409, 5.893], ["Al", 1.095, 8.452, 6.457], ["Al", 1.096, 3.588, 6.527], ["Al", 5.313, 4.949, 7.215], ["Al", 5.346, 9.84, 7.32], ["Al", 8.294, 6.155, 7.881], ["Al", 8.248, 11.031, 7.915], ["Cu", 7.45, 13.409, 7.942], ["Cu", 7.469, 8.522, 7.964], ["Al", 2.476, 10.995, 7.979], ["Cu", 3.207, 8.511, 7.986], ["Al", 2.439, 6.111, 7.984], ["Cu", 3.224, 3.647, 8.028], ["Al", 5.304, 7.313, 8.614], ["Al", 5.355, 12.158, 8.71], ["Al", 1.069, 8.816, 9.187], ["Al", 1.095, 3.53, 9.337], ["Al", 6.477, 5.095, 9.614], ["Al", 6.767, 9.862, 9.9], ["Al", 3.917, 9.728, 10.005], ["Al", 3.725, 4.876, 10.143], ["Cu", 3.249, 2.382, 10.206], ["Cu", 7.42, 7.361, 10.201], ["Cu", 3.117, 7.383, 10.233], ["Cu", 7.457, 12.311, 10.24], ["Al", 1.033, 6.013, 10.495], ["Al", 1.159, 1.39, 11.213], ["Al", 5.359, 6.756, 11.46], ["Al", 5.247, 11.438, 11.521], ["Al", 0.85, 8.498, 11.732], ["Al", 0.108, 3.871, 11.932], ["Sn", 6.566, 4.221, 12.168], ["Cu", 6.129, 9.121, 12.156], ["Cu", 3.039, 6.018, 12.331], ["Al", 3.16, 3.341, 12.462], ["Al", 3.479, 8.483, 12.479], ["Al", 7.65, 11.169, 13.012], ["Al", 7.533, 6.313, 13.627], ["Cu", 1.16, 2.571, 13.753], ["Cu", 5.333, 12.423, 13.833], ["Cu", 1.271, 7.459, 13.854], ["Cu", 5.36, 7.487, 13.879], ["Al", 1.919, 9.989, 14.004], ["Al", 1.651, 5.025, 14.031], ["Al", 4.686, 10.069, 14.112], ["Al", 4.476, 5.144, 14.188], ["Al", 7.464, 8.883, 14.634], ["Al", 7.566, 13.44, 14.789], ["Al", 3.232, 2.579, 15.29], ["Al", 3.298, 7.44, 15.399], ["Cu", 1.199, 8.668, 16.027], ["Cu", 1.101, 3.766, 16.032], ["Al", 0.382, 1.368, 16.075], ["Cu", 5.384, 3.797, 16.057], ["Al", 0.372, 6.267, 16.075], ["Cu", 5.391, 8.706, 16.062], ["Al", 6.165, 6.28, 16.082], ["Al", 6.196, 11.172, 16.091], ["Al", 3.276, 10.006, 16.724], ["Al", 3.24, 5.081, 16.727], ["Al", 7.502, 8.601, 17.499], ["Al", 7.516, 13.479, 17.545], ["Cu", 1.15, 9.858, 18.135], ["Cu", 1.144, 4.988, 18.134], ["Al", 1.912, 2.555, 18.133], ["Al", 1.923, 7.426, 18.151], ["Cu", 5.379, 4.999, 18.141], ["Al", 4.611, 12.311, 18.143], ["Al", 4.624, 7.448, 18.15], ["Cu", 5.394, 9.883, 18.156], ["Al", 7.511, 6.257, 18.812], ["Al", 7.518, 11.128, 18.818], ["Al", 3.268, 9.795, 19.566], ["Al", 3.262, 4.908, 19.565], ["Cu", 5.389, 11.052, 20.236], ["Al", 6.168, 8.611, 20.244], ["Cu", 5.386, 6.173, 20.228], ["Al", 6.156, 3.736, 20.241], ["Cu", 1.145, 1.295, 20.226], ["Al", 0.371, 8.606, 20.239], ["Cu", 1.148, 6.167, 20.232], ["Al", 0.38, 3.729, 20.232], ["Al", 3.266, 7.421, 20.918], ["Al", 3.265, 2.546, 20.919]], "upper_crystal": {"fills_the_heights_above_A": 21.274, "vectors_A": [[0.0, -4.8752, 0.0], [8.4873, 0.0, 0.0], [-4.2436, 1.1814, 2.089]], "atoms_A": [["Cu", 5.389, 9.859, 18.141], ["Cu", 5.389, 11.041, 20.229], ["Al", 7.511, 6.245, 18.806], ["Al", 3.267, 9.779, 19.564], ["Al", 4.619, 7.422, 18.141], ["Al", 6.16, 8.603, 20.229]]}}, "notes_on_the_results": {"doubts": ["Its disturbed atoms lie in separate layers, or spread over more than 9 Å, so it may include a fault beside the named boundary, and its values are those of the whole.", "Few or none of the search's random starts led straight to this form, so a lower one may well exist."]}, "run_times": ["r²SCAN relaxation between two leads, in our DFT code (179 atoms): 13 s on one H200.", "r²SCAN relaxation of a bicrystal and its third vector, in our DFT code, 2 runs (138 atoms): 53 to 86 s each on 32 vCPUs (AMD EPYC, Intel Xeon).", "r²SCAN relaxation between two leads, in our DFT code (179 atoms): 248 s on 32 vCPUs (Intel Xeon).", "r²SCAN transmission in our DFT code, 2 runs (275 atoms): 8,335 to 11,443 s each on 32 vCPUs (Intel Xeon).", "PBEsol transmission in our DFT code (275 atoms): 3,230 s on 32 vCPUs (AMD EPYC).", "LAK transmission in our DFT code (275 atoms): 20,280 s on 32 vCPUs (AMD EPYC).", "PBEsol transmission in our DFT code (275 atoms): 301 s on one H100.", "LAK transmission in our DFT code (275 atoms): 427 s on one H100."]}